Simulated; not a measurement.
{"formula": "Sr3MgZn3", "space_group": "Cmcm", "property": "orbital make-up of the electronic states", "method": {"name": "r²SCAN, with Löwdin's projections of the states", "program": "our DFT code", "known_error": "In our tests on 61 crystals, our DFT code and VASP agreed within 0.05 eV on a centre and 1 point on a share nine times in ten, but another choice of orbitals often changes a share by 10 to 60% of itself, and typically moves a centre by 0.1 eV, or by 0.3 for an early metal's d and 0.7 for a metal's p."}, "notes": ["Our DFT code projects the states on free atoms' orbitals, made orthogonal by Löwdin's method, and our own script averages over energy, so counts and shares are approximate.", "A shell's centre is the mean energy of the middle 80% of its filled states, over all its element's atoms, and its marks are the means around their 10% and 90% points. Its count includes its share of the bonds, so a formally empty shell has one too.", "In our tests against measurement (in arXiv:1505.05245 and arXiv:2007.11150), r²SCAN put the d states of Zn and Cd 1.6 to 3.2 eV too high.", "Energies are from the Fermi level, and states are counted down to −17 eV. A shell may have gaps between its marks, so its centre is a mean and needn't be a level. Weight in a distant band can pull a mark far out, and the centre too.", "Densities of states are of both spins, and are converged to about 5%, except beside narrow peaks and in dips. Those at the Fermi level are averaged over about 0.1 eV, so beside a steep edge they take in its tail.", "The empty d shell of Sr is projected on for the shares, and not for the counts.", "The d shell of Sr is wide enough to take in part of the neighbours' states, so its weight at the Fermi level can be too high."], "caution": "Some of these results are doubtful; see the notes after them.", "values": {"filled_shells": {"Zn 3d": {"electrons_per_atom": 10.0, "centre_eV": -7.3, "lower_mark_eV": -7.5, "upper_mark_eV": -7.1}}, "states_at_the_fermi_level_per_eV_per_atom": 0.68, "mean_states_per_eV_per_atom_in_ranges_from_the_fermi_level": {"−1.5 to 0 eV": 0.53, "−0.3 to 0 eV": 0.68, "0 to 0.3 eV": 0.72, "0 to 1.5 eV": 0.78}, "shares_at_the_fermi_level_percent": {"Sr 4d": 54, "the rest": 46}, "states_at_the_fermi_level_per_eV_per_atom_of_its_element": {"Sr 4d": 0.85, "Zn 3d": 0.005}}, "structure": {"cell": {"a": 4.772, "b": 11.578, "c": 14.993}, "sites": [["Sr", "4c", 0, -0.006, 0.25], ["Sr", "8f", 0, 0.285, 0.1047], ["Mg", "4a", 0, 0, 0], ["Zn", "4c", 0, 0.6881, 0.25], ["Zn", "8f", 0, 0.4261, 0.5961]], "relaxed_in": "r²SCAN", "starting_structure": "a calculated one from the Alexandria database"}, "ground_state": {"method": "r²SCAN", "program": "our DFT code", "energy_above_hull_meV_per_atom": 15, "magnetic_order": "ferromagnetic"}, "notes_on_the_results": {"notes": ["Within 1.5 eV of the Fermi level the density of states, per eV and atom and averaged over about 0.1 eV, is highest (0.87) at +0.55 eV. Within 1.5 eV of the Fermi level it is lowest (0.35) at the lower end of that range.", "The rest of the states lies in shells that aren't named, such as most elements' outer s, or in no orbital, as between the atoms. At the Fermi level it is so large that the named shells are a poor description. Most metals' empty p shells aren't projected on, so their neighbours' counts and shares take in part of that weight.", "The remaining notes are on the crystal's structure and ground state.", "DFT often gives a metal weak moments that the real one lacks, so this one's may not be real."]}, "run_times": {"this_property": ["Our DFT code, r²SCAN single point with density of states, 8 runs (14 atoms, 1,125-point k-mesh for the density of states, spin-polarised): from 2.5 min (192 k-points) to 6.0 min (576 k-points) on 16 vCPUs (AMD EPYC), summing to 35 min.", "Of these, the runs added for the analysis of the shells (methods run: r²SCAN) used 4.7 vCPU-hours.", "Of these, the runs added for the analysis of the Fermi level (methods run: r²SCAN) used 4.7 vCPU-hours.", "A calculation may also rest on runs that weren't added for it."]}}